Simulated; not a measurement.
{"formula": "Ba5ZrN4F2", "space_group": "Amm2", "property": "spin–orbit splittings at the band edges", "method": {"name": "r²SCAN with spin–orbit coupling", "program": "dft", "known_error": "In our tests on 11 semiconductors with no atom heavier than tellurium, r²SCAN's split-off energies were typically 5% under the measured ones (in Carrier and Wei, arXiv:cond-mat/0403409), while its gaps are usually too narrow, and its spin splittings have had only one test against measurement (Sakano et al., arXiv:1205.3005)."}, "notes": ["The bands, and so the gap, were made self-consistent with spin–orbit coupling, with no atom moved.", "Coordinates of k are in the reciprocal axes of the conventional cell.", "The remaining notes are on the crystal's structure and ground state.", "The gap in r²SCAN is typically 20 to 30% too narrow, by our tests."], "values": {"r²SCAN_gap_without_the_coupling_eV": 1.29, "r²SCAN_gap_with_the_coupling_eV": 1.28, "valence_top_at": "near k = (0.42, 0, 0)", "conduction_bottom_at": "Γ", "valence_spin_splitting_meV": 5, "valence_spin_splitting_coefficient_α_eV_Å": "under 0.05", "conduction_spin_splitting_meV": 0, "conduction_spin_splitting_coefficient_α_eV_Å": "under 0.05"}, "structure": {"cell": {"a": 7.802, "b": 10.595, "c": 6.431}, "sites": [["Ba", "2a", 0, 0, 0], ["Ba", "8f", 0.2785, 0.1802, 0.4903], ["Zr", "2b", 0.5, 0, 0.0132], ["N", "4c", 0.2805, 0, 0.2041], ["N", "4e", 0.5, 0.1608, 0.8215], ["F", "4d", 0, 0.2116, 0.7641]], "relaxed_in": "r²SCAN", "starting_structure": "a calculated one from the Alexandria database"}, "ground_state": {"method": "r²SCAN", "program": "dft", "energy_above_hull_meV_per_atom": 35, "magnetic_order": "none"}, "notes_on_the_results": {"notes": ["Without the coupling, neither edge is a threefold level that lies clear of the other bands, so no split-off energy is given.", "Spins at the valence edge: the band's two branches lie 5.5 meV apart. The edge lies 0.067 Å⁻¹ from the zone-boundary point k = (0.5, 0, 0), where time reversal makes them meet, and 1.7 meV higher than the band there. Near that point they have no splitting that is linear in k, or one with a coefficient under 0.05 eV Å. The fit gives about 0.042, which is too small to be resolved here.", "Spins at the conduction edge: the band's two branches lie within 1 meV of each other. Near Γ they have no splitting that is linear in k, or one with a coefficient under 0.05 eV Å. The fit gives about 0.017, which is too small to be resolved here."]}, "run_times": {"this_property": ["r²SCAN+SOC single point with band energies (12 atoms, 45 k-points, with a search for the band edges over many further k-points): 69 s on 16 vCPUs (AMD EPYC)."]}}